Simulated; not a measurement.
{"formula": "BaDy2NiO5", "space_group": "Immm", "property": "infrared spectrum", "method": {"name": "r²SCAN+U (U = 2.4 eV on Ni), from the harmonic vibrations at Γ and the Born charges, with those charges from Berry phases, and with the electronic permittivity in HSE06", "program": "our DFT code", "known_error": "In our tests of r²SCAN on 200 measured infrared and Raman lines of 41 crystals, half of the frequencies were within 1.6% and nine in ten within 7%, soft ones worst, but no intensity was compared with a measurement; none of those tests used our PAW files with 4f in the core or was on a magnet."}, "notes": ["In our tests HSE06's electronic permittivity was 5% below the measured one in MnO, and 7 to 25% below PBEsol+U's in four oxides.", "By symmetry, the optical modes are 3Ag + B1g + 2B2g + 3B3g, seen in Raman spectra alone; 5B1u + 5B2u + 4B3u, seen in infrared spectra alone; and Au, seen in neither.", "Only a few kinds of bond are examined in naming a mode's motion, so it may also stretch others.", "The magnetic order has less symmetry than the atoms, and the modes are averaged over its domains, so any splitting that it causes is left out.", "The lines are at their harmonic, transverse frequencies. Stability away from Γ wasn't calculated. Intensities are areas, averaged over directions and for a mole of the formula as it's written. A relative one has the largest as 100, and is null where symmetry forbids the line. Brackets give the direction of the field that is absorbed. Only the main shares of the kinetic energy are given.", "The remaining notes are on the crystal's structure and ground state.", "Dy is calculated as trivalent, with its 4f electrons held in the core, so their moment and levels are left out. Its PAW file is pslibrary's, regenerated with an added f projector that was set by agreement with VASP.", "In our tests on oxides of divalent Mn or Ni, the gap in r²SCAN with a U was mostly too narrow, by up to 1.8 eV.", "r²SCAN+U can choose the wrong magnetic order, or give one to a crystal that really has none."], "values": {"infrared_active_lines": 14, "strongest_line_cm-1": 315, "its_intensity_km_per_mol": 1607, "total_intensity_km_per_mol": 6355, "highest_polar_longitudinal_frequency_cm-1": 807, "lines": [{"frequency_cm-1": 48, "symmetry": "B3u (∥ a)", "relative_intensity": 4, "raman_active": false, "kinetic_energy": "Ba 77%, Dy 18%"}, {"frequency_cm-1": 96, "symmetry": "B2u (∥ b)", "relative_intensity": 2, "raman_active": false, "kinetic_energy": "Ba 35%, Dy 31%, Ni 26%"}, {"frequency_cm-1": 108, "symmetry": "B1u (∥ c)", "relative_intensity": 4, "raman_active": false, "kinetic_energy": "Ba 73%"}, {"frequency_cm-1": 116, "symmetry": "B2g", "relative_intensity": null, "raman_active": true, "kinetic_energy": "Dy 100%"}, {"frequency_cm-1": 122, "symmetry": "B2u (∥ b)", "relative_intensity": 14, "raman_active": false, "kinetic_energy": "O 40%, Ba 35%, Ni 24%"}, {"frequency_cm-1": 171, "symmetry": "B3g", "relative_intensity": null, "raman_active": true, "kinetic_energy": "O 90%"}, {"frequency_cm-1": 174, "symmetry": "Ag", "relative_intensity": null, "raman_active": true, "kinetic_energy": "Dy 100%"}, {"frequency_cm-1": 178, "symmetry": "B3u (∥ a)", "relative_intensity": 38, "raman_active": false, "kinetic_energy": "Ni 42%, O 31%, Dy 26%"}, {"frequency_cm-1": 181, "symmetry": "B2u (∥ b)", "relative_intensity": 0, "raman_active": false, "kinetic_energy": "O 69%, Ni 25%"}, {"frequency_cm-1": 202, "symmetry": "B3g", "relative_intensity": null, "raman_active": true, "kinetic_energy": "Dy 90%"}, {"frequency_cm-1": 208, "symmetry": "B1u (∥ c)", "relative_intensity": 17, "raman_active": false, "kinetic_energy": "Ni 76%", "motion": "stretches Ni–O"}, {"frequency_cm-1": 249, "symmetry": "Au", "relative_intensity": null, "raman_active": false, "kinetic_energy": "O 100%"}, {"frequency_cm-1": 267, "symmetry": "B2u (∥ b)", "relative_intensity": 68, "raman_active": false, "kinetic_energy": "O 73%"}, {"frequency_cm-1": 308, "symmetry": "B3u (∥ a)", "relative_intensity": 59, "raman_active": false, "kinetic_energy": "O 70%, Ni 29%"}, {"frequency_cm-1": 315, "symmetry": "B1u (∥ c)", "relative_intensity": 100, "raman_active": false, "kinetic_energy": "O 74%, Dy 25%"}, {"frequency_cm-1": 316, "symmetry": "B2g", "relative_intensity": null, "raman_active": true, "kinetic_energy": "O 100%"}, {"frequency_cm-1": 340, "symmetry": "B1g", "relative_intensity": null, "raman_active": true, "kinetic_energy": "O 100%"}, {"frequency_cm-1": 385, "symmetry": "B2u (∥ b)", "relative_intensity": 46, "raman_active": false, "kinetic_energy": "O 97%", "motion": "stretches Ni–O"}, {"frequency_cm-1": 417, "symmetry": "B1u (∥ c)", "relative_intensity": 19, "raman_active": false, "kinetic_energy": "O 99%"}, {"frequency_cm-1": 431, "symmetry": "Ag", "relative_intensity": null, "raman_active": true, "kinetic_energy": "O 100%"}, {"frequency_cm-1": 436, "symmetry": "B3g", "relative_intensity": null, "raman_active": true, "kinetic_energy": "O 100%", "motion": "stretches Ni–O"}, {"frequency_cm-1": 536, "symmetry": "Ag", "relative_intensity": null, "raman_active": true, "kinetic_energy": "O 100%", "motion": "stretches Ni–O"}, {"frequency_cm-1": 576, "symmetry": "B1u (∥ c)", "relative_intensity": 3, "raman_active": false, "kinetic_energy": "O 100%"}, {"frequency_cm-1": 776, "symmetry": "B3u (∥ a)", "relative_intensity": 22, "raman_active": false, "kinetic_energy": "O 82%, Ni 18%", "motion": "stretches Ni–O"}]}, "structure": {"cell": {"a": 3.765, "b": 5.754, "c": 11.338}, "sites": [["Ba", "2a", 0, 0, 0], ["Dy", "4j", 0.5, 0, 0.2971], ["Ni", "2c", 0.5, 0.5, 0], ["O", "2d", 0.5, 0, 0.5], ["O", "8l", 0, 0.2399, 0.3505]], "relaxed_in": "r²SCAN+U (U = 2.4 eV on Ni)", "starting_structure": "a measured one from the Crystallography Open Database"}, "ground_state": {"method": "r²SCAN+U", "program": "our DFT code", "energy_above_hull_meV_per_atom": 5, "magnetic_order_without_4f_moments": "antiferromagnetic"}, "notes_on_the_results": {"notes": ["The Born charges, as means over directions and each element's atoms, are 2.86 for Ba, 3.70 for Dy, 1.86 for Ni and −2.42 for O. A line's dipole needn't follow from the mean Born charges, since their principal values run from −2.96 to −1.69 for O."]}, "run_times": {"this_property": ["Our DFT code, r²SCAN+U finite-difference Γ-point phonons with their ground state (18 atoms, 72 k-points, spin-polarised): 18 min on 16 vCPUs (AMD EPYC).", "Our DFT code, r²SCAN+U single point with Berry-phase polarisation, 17 runs (18 atoms, 100 k-points, spin-polarised): 16 to 64 s each on 16 vCPUs, summing to 9.2 min.", "Our DFT code, HSE06 single point (18 atoms, 3×3×3 k-mesh, spin-polarised): 2.9 min on 16 vCPUs (AMD EPYC).", "Our DFT code, HSE06 DFPT permittivity and Born charges with their ground state (18 atoms, 3×3×3 k-mesh, spin-polarised): 10 min on 32 vCPUs (Intel Xeon).", "Together these used 14 vCPU-hours."]}}